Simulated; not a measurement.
{"formula": "TiRhZn", "space_group": "P4mm", "property": "altermagnetism and spin splitting", "method": {"name": "r²SCAN", "program": "dft", "known_error": "Its classing of a given order agreed with a second analysis for all 137 antiferromagnets in our tests, so it is as sure as the calculated order and structure."}, "notes": ["The remaining notes are on the crystal's structure and ground state.", "r²SCAN can give a metal moments that are too large, or that the real one lacks, and can choose the wrong order."], "caution": "The crystal's structure or ground state is in some doubt; see the notes after the results.", "structure": {"cell": {"a": 2.984, "c": 9.813}, "sites": [["Ti", "1a", 0, 0, 0], ["Ti", "1a", 0, 0, 0.3414], ["Rh", "1b", 0.5, 0.5, 0.1616], ["Rh", "1b", 0.5, 0.5, 0.8495], ["Zn", "1a", 0, 0, 0.686], ["Zn", "1b", 0.5, 0.5, 0.5291]], "relaxed_in": "r²SCAN", "starting_structure": "a calculated one from the Alexandria database"}, "values": {"is_altermagnet": false, "largest_spin_moment_within_a_sphere_μB": 0.62}, "ground_state": {"method": "r²SCAN", "program": "dft", "energy_above_hull_meV_per_atom": 83, "magnetic_order": "antiferromagnetic", "kind_of_order_is_decided_in_this_method": false}, "notes_on_the_results": {"notes": ["In the calculated order, spins are parallel out to 9.44 Å, and opposed in all of the Ti2–Ti2 pairs at 9.81 Å and in all at 10.26 Å. An element's sites are numbered as they come in the structure. The real crystal's pattern can be another.", "It isn't an altermagnet, since a translation takes one spin's atoms to the other's, which makes the two spins' bands the same at every k-point. None of the orders that were searched is one.", "The remaining notes are on the crystal's structure and ground state.", "Another structure of this formula, one from OQMD in space group P-3m1, lies 57 meV per atom below the crystal.", "The magnetic order is undecided, since the lowest states are too close to rank with confidence."]}}